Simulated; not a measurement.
{"formula": "Ba2Ca2Bi3", "space_group": "C2/m", "property": "relaxed structure and formation energy", "method": {"name": "r²SCAN+rVV10", "program": "our DFT code", "known_error": "On compounds with a large volume per atom in our tests, it missed measured formation enthalpies by 0.06 eV per atom and volumes by 1.7% on average. Its competing phases and elements may have used any of our builds. Put on one zero, their energies agreed within 0.13 meV per atom in nine of ten, but about one magnetic run in fifty ended in another state."}, "notes": ["A learned potential took the relaxation's first steps, and DFT finished it. No distortion of lower symmetry was looked for, except any that an order of spins or orbitals brings, so the crystal may be unstable against one.", "The values with spin–orbit coupling rest on a further run, with no atom moved. All the others leave it out. In our tests on six compounds, our DFT code and VASP differed by 0.01 eV per atom on average in the coupling's effect on the formation energy.", "The hull is built from a list of measured and predicted phases of these elements, in the same method. Most of those were relaxed by a learned potential and then loosely by DFT, which in a few left the potential's cell as it was.", "Without spin–orbit coupling, which lowers free atoms of Tl, Pb, Bi and Po, the cohesive energy is too high.", "A label such as Ba1 counts that element's sites, in the structure's order.", "The formation energy is relative to bcc Ba, fcc Ca and rhombohedral Bi.", "Our list of phases has no other structure of this formula, so none was compared.", "Its two gaps alone don't show whether spin–orbit coupling has inverted the bands.", "Without spin–orbit coupling, the gap in r²SCAN+rVV10 of a compound of Pb, Bi or Po can be far wider than the real one, as it is in PbTe and Bi₂Te₃.", "With spin–orbit coupling a gap in r²SCAN+rVV10 is usually too narrow, unless the bands are inverted, so it needn't be nearer the real one than the gap without."], "caution": "Some of these results are doubtful; see the notes after them.", "structure": {"cell": {"a": 18.502, "b": 5.262, "c": 14.513, "beta": 127.23}, "sites": [["Ba", "4i", 0.1109, 0, 0.4626], ["Ba", "4i", 0.2302, 0, 0.8236], ["Ca", "4i", 0.0917, 0, 0.1641], ["Ca", "4i", 0.4439, 0, 0.1743], ["Bi", "4i", 0.1312, 0, 0.9784], ["Bi", "4i", 0.3464, 0, 0.6847], ["Bi", "4i", 0.4141, 0, 0.3756]], "relaxed_in": "r²SCAN+rVV10", "before_relaxation": {"source": "a calculated one from the Alexandria database", "space_group": "C2/m", "cell": {"a": 18.763, "b": 5.312, "c": 14.707, "beta": 127.19}, "sites": [["Ba", "4i", 0.1109, 0, 0.4624], ["Ba", "4i", 0.2301, 0, 0.8247], ["Ca", "4i", 0.0915, 0, 0.1637], ["Ca", "4i", 0.4457, 0, 0.1756], ["Bi", "4i", 0.1307, 0, 0.9781], ["Bi", "4i", 0.3454, 0, 0.6842], ["Bi", "4i", 0.4139, 0, 0.3755]]}}, "values": {"formation_energy_eV_per_atom": -1.095, "energy_above_hull_meV_per_atom": 45, "cohesive_energy_eV_per_atom": 3.46, "band_gap_eV": 0.67, "gap_is_direct": false, "least_direct_gap_eV": 0.74, "density_g_per_cm3": 5.8, "volume_Å3_per_atom": 40.18, "magnetic_order": "none", "formation_energy_with_spin_orbit_eV_per_atom": -1.079, "band_gap_with_spin_orbit_eV": 0.44, "least_direct_gap_with_spin_orbit_eV": 0.5, "dimensions_of_bonding": 3, "is_polar": false, "nearest_neighbours_Å": {"Bi–Bi": 3.04, "Ca–Bi": 3.1, "Ba–Bi": 3.52}, "neighbours": {"Ba1": "7 Bi at 3.52 to 4.03 Å, 3 Ca (1 at 4.13 and 2 at 4.28 Å) and 1 Ba at 4.28 Å", "Ba2": "6 Bi at 3.58 to 3.73 Å, 5 Ca (2 at 4.13, 1 at 4.15 and 2 at 4.17 Å) and 1 Ba at 4.28 Å", "Ca1": "4 Bi (2 at 3.16, 1 at 3.19 and 1 at 3.31 Å), 3 Ca (1 at 3.83 and 2 at 3.86 Å) and 3 Ba at 4.13 Å", "Ca2": "4 Bi (1 at 3.10, 2 at 3.17 and 1 at 3.28 Å), 2 Ca at 3.86 Å and 5 Ba (1 at 4.15, 2 at 4.17 and 2 at 4.28 Å)", "Bi1": "4 Ca (2 at 3.17, 1 at 3.19 and 1 at 3.31 Å) and 3 Ba (2 at 3.58 and 1 at 3.66 Å)", "Bi2": "3 Ca (1 at 3.10 and 2 at 3.16 Å) and 4 Ba (1 at 3.52, 1 at 3.73 and 2 at 3.76 Å)", "Bi3": "1 Bi at 3.04 Å, 1 Ca at 3.28 Å and 6 Ba (2 at 3.61, 2 at 3.74 and 2 at 4.03 Å)"}, "lowest_mixture_of_other_formulas": [{"formula": "Ba2Ca3Bi4", "space_group": "P2_1/c", "share_of_atoms": 0.429, "formation_energy_eV_per_atom": -1.124, "structure_is_from": "Alexandria"}, {"formula": "BaCa2Bi2", "space_group": "P-3m1", "share_of_atoms": 0.357, "formation_energy_eV_per_atom": -1.133, "structure_is_by_analogy": true}, {"formula": "Ba5Bi4", "space_group": "Cmce", "share_of_atoms": 0.214, "formation_energy_eV_per_atom": -1.187, "structure_is_by_analogy": true}], "energy_above_that_mixture_meV_per_atom": 45}, "notes_on_the_results": {"notes": ["With a gap as narrow as this crystal's, r²SCAN+rVV10 can put the wrong valley lowest, as it does in Ge.", "The relaxed crystal is itself among the listed phases, one from Alexandria.", "No moments survive from a start with parallel spins.", "The band gap is indirect, from the zone-boundary point k = (1, 0, 0) to a point near k = (0.2, 0, 0.23). At their nearest, the two edges' k-points lie 0.28 Å⁻¹ apart. The least direct gap lies at the zone-boundary point k = (1, 0, −0.5). Here k is in the reciprocal axes of the conventional cell."]}, "run_times": {"relaxation_and_ground_state": ["The learned potential PET-MAD, first guess at the structure, which DFT may not use (14 atoms): 12 s on 4 vCPUs (Intel Xeon).", "Our DFT code, r²SCAN+rVV10 single point, 2 runs (14 atoms, 24 k-points): 17 s (spin-polarised) and 21 s on 4 vCPUs (AMD EPYC).", "Our DFT code, r²SCAN+rVV10 relaxation (14 atoms, 36 k-points, 7 steps): 44 s on 4 vCPUs (Intel Xeon 6975P-C).", "Our DFT code, r²SCAN+rVV10 relaxation (14 atoms, 81 k-points, 2 steps): 7 s on 16 vCPUs (AMD EPYC).", "Our DFT code, r²SCAN+rVV10 single point with band energies (14 atoms, 48 k-points, bands at 88 k-points): 3 s on one H100 GPU.", "Our DFT code, r²SCAN+rVV10 single point with band energies (14 atoms, 48 k-points, bands at 32 k-points): 24 s on 4 vCPUs (AMD EPYC 9R45).", "Our DFT code, r²SCAN+rVV10+SOC single point with band energies (14 atoms, 24 k-points, bands at 12 k-points): 23 s on 16 vCPUs (AMD EPYC).", "Our DFT code, r²SCAN+rVV10+SOC single point with band energies (14 atoms, 24 k-points, with a search for the band edges over many further k-points): 4 s on one H100 GPU.", "Together these used 16 vCPU-minutes and 7 s of an H100."]}}